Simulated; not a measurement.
{"formula": "Zr2NiC", "space_group": "Cmcm", "property": "plasma frequency and Fermi velocity", "method": {"name": "r²SCAN", "program": "The DFT code and BoltzTraP2 26.3.1", "known_error": "In our tests on 28 metals, its plasma frequencies missed the measured ones by 13% in the median and were mostly too high, most of all in the magnets Fe and FeSn, at 1.7 and 2.6 times the measured."}, "notes": ["BoltzTraP2 interpolated the bands from 818 irreducible k-points. The sums over the Fermi surface are at 300 K, without spin–orbit coupling. The plasma frequency is Drude's, unscreened. All electrons are taken to have one mean free path λ, which isn't calculated. Correlations that make electrons heavier are left out."], "structure": {"cell": {"a": 3.389, "b": 20.487, "c": 3.443}, "sites": [["Zr", "4c", 0, 0.0818, 0.25], ["Zr", "4c", 0, 0.3039, 0.25], ["Ni", "4c", 0, 0.4589, 0.25], ["C", "4c", 0, 0.1925, 0.25]], "relaxed_in": "r²SCAN", "starting_structure": "a calculated one from the Alexandria database"}, "values": {"plasma_frequency_eV": 3.99, "rms_fermi_velocity_1e5_m_per_s": 4.53, "resistivity_times_mean_free_path_1e-16_ohm_m2": 15.0, "lowest_plasma_frequency_eV": 2.33, "highest_plasma_frequency_eV": 4.76, "resistivity_times_mean_free_path_along_best_axis_1e-16_ohm_m2": 10.9, "resistivity_times_mean_free_path_along_worst_axis_1e-16_ohm_m2": 36.9}, "ground_state": {"method": "r²SCAN", "program": "dft", "energy_above_hull_meV_per_atom": 37, "magnetic_order": "none"}, "notes_on_the_results": {"notes": ["The plasma frequency is 4.76 eV along c, 4.43 along a and 2.33 along b, with a root mean square of 3.99. On their own k-mesh, these sums have 0.44 states per eV and atom at the Fermi level.", "The resistivity times λ is 10.9 × 10⁻¹⁶ Ω m² along c, 12.4 along a and 36.9 along b, with a harmonic mean of 15.0."]}, "run_times": {"this_property": ["r²SCAN single point with band energies (8 atoms, 480 k-points, bands at 128 k-points): 18 s on 4 vCPUs (AMD EPYC).", "r²SCAN single point with band energies, 4 runs (8 atoms, 480 k-points): from 7 s (bands at 320 k-points) to 13 s (bands at 818 k-points) on 16 vCPUs (AMD EPYC), summing to 40 s.", "BoltzTraP2, band interpolation and Boltzmann transport, 3 runs (8 atoms, 6 bands): from 4 s (128 irreducible k-points) to 6 s (818 irreducible k-points) on 4 vCPUs (AMD EPYC), summing to 14 s.", "Together these used 13 vCPU-minutes."]}}